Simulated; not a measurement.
{"material": "amorphous Ta₅₀Bi₂₆Nb₂₄ oxide", "nominal_atomic_percent": {"Bi": 8.02, "Nb": 7.41, "O": 69.14, "Ta": 15.43}, "how_its_cells_were_made": "The learned potential PET-MAD-S 1.6 cooled 6 melts of about 99 atoms (starting temperature 4200 to 4400 K) at 93 to 98 K/ps, with its pressure corrected to DFT's, to 45% of their starting temperature, and then to 300 K in a few ps. VASP, in r²SCAN+rVV10 without spin, then relaxed each glass's atoms and volume at 0 K. Springs kept the hot anions from pairing. So fast a quench leaves more disorder than a real glass has, and the composition may really crystallise or unmix.", "cell": "Number 2 of 6. One cell's values scatter about the glass's.", "atoms_in_the_cell": {"Bi": 8, "Nb": 7, "O": 67, "Ta": 15}, "structure": {"method": "A learned potential's quench, last relaxed in r²SCAN+rVV10 by our DFT code.", "cubic_cell_side_angstrom": 11.321, "positions_angstrom": {"Bi": [[5.05, 0.96, 7.04], [5.41, 3.87, 9.81], [8.21, 5.47, 1.35], [8.36, 6.23, 8.69], [5.43, 8.63, 6.43], [8.46, 7.95, 4.19], [7.34, 10.04, 9.28], [2.18, 2.13, 8.99]], "Nb": [[6.94, 11.1, 4.52], [5.24, 7.26, 9.49], [2.85, 3.59, 0.86], [5.81, 5.31, 4.53], [6.13, 9.06, 1.36], [11.08, 4.0, 10.32], [7.79, 2.99, 6.41]], "O": [[0.63, 5.81, 10.52], [0.44, 3.75, 8.67], [8.85, 5.75, 3.52], [6.68, 5.77, 9.97], [3.05, 3.71, 10.21], [2.33, 5.05, 5.35], [6.28, 5.1, 2.65], [10.46, 2.1, 10.35], [1.0, 3.4, 0.44], [0.19, 4.97, 3.41], [2.26, 9.45, 1.53], [0.16, 8.6, 10.74], [4.49, 5.37, 8.65], [9.56, 7.12, 1.32], [4.13, 5.68, 3.53], [0.94, 9.49, 6.84], [4.22, 7.92, 8.11], [4.73, 5.66, 6.1], [10.62, 9.56, 1.84], [6.68, 6.92, 4.85], [10.78, 0.89, 2.15], [7.3, 1.15, 5.93], [4.38, 8.04, 2.27], [4.3, 1.49, 9.16], [9.23, 3.49, 2.5], [4.81, 4.31, 0.73], [2.74, 5.49, 1.5], [3.19, 11.28, 6.62], [6.6, 9.69, 3.03], [2.51, 3.38, 2.83], [6.41, 3.63, 5.09], [8.86, 7.79, 10.05], [1.81, 7.16, 3.41], [3.09, 3.27, 7.39], [8.61, 1.28, 0.87], [6.4, 0.43, 10.32], [5.88, 8.85, 10.48], [9.41, 2.2, 7.29], [3.58, 8.75, 4.98], [6.52, 7.1, 1.34], [4.41, 6.74, 11.14], [3.83, 1.84, 0.62], [1.94, 6.2, 7.97], [0.88, 1.07, 7.08], [9.61, 10.53, 10.63], [10.53, 9.3, 4.79], [9.25, 7.4, 6.08], [3.25, 10.66, 10.28], [6.8, 7.73, 8.21], [2.43, 8.24, 9.95], [9.39, 10.0, 7.56], [7.92, 9.38, 0.8], [5.77, 10.43, 7.77], [0.15, 0.63, 4.84], [9.41, 4.8, 10.39], [7.55, 9.59, 5.45], [6.85, 3.43, 7.88], [5.22, 11.06, 5.05], [0.0, 3.71, 5.63], [8.82, 4.51, 5.84], [4.97, 10.55, 1.06], [0.83, 11.31, 11.17], [10.9, 7.58, 8.22], [9.07, 11.15, 3.68], [1.59, 10.2, 3.96], [7.06, 1.3, 3.17], [9.47, 2.32, 4.6]], "Ta": [[10.35, 0.66, 0.16], [4.79, 6.04, 1.6], [2.09, 5.13, 3.49], [10.83, 2.04, 6.12], [1.82, 9.7, 11.12], [1.03, 7.15, 9.36], [10.37, 8.77, 6.77], [9.63, 8.62, 0.22], [4.64, 0.45, 10.94], [10.91, 10.54, 3.38], [9.89, 4.31, 4.19], [3.21, 5.1, 7.11], [1.58, 10.92, 5.9], [8.83, 1.58, 2.7], [2.85, 8.64, 3.32]]}}, "density": {"method": "The volume that VASP's r²SCAN+rVV10 gave after the learned potential's quench.", "known_error": "It was 4% from the measured density (root mean square) in 45 oxide glasses and dense films.", "g_per_cm3": 6.99}, "thermal_conductivity": {"method": "Calculated by the harmonic theory of Allen and Feldman, in r²SCAN+rVV10 without spin, by our plane-wave PAW DFT code. That relaxed the cell's atoms again at its volume, to 0.003 eV/Å, and found its force constants by perturbation theory, at 500 eV and Γ. They were interpolated to 4×4×4 wavevectors, with the long-ranged forces of the Born charges. A mode's diffusivity sums its couplings to the others by the heat flux, and we gave that sum's delta function a Gaussian's standard deviation of 1 meV, which is four spacings of the lower half of the modes. The modes have Bose–Einstein statistics, and the structure is frozen at every temperature. Anharmonicity, the long free paths of sound waves, any electrons' heat and a film's interfaces are left out.", "known_error": "It usually reads low, and it failed its check on films. For about 55 bulk oxide glasses at room temperature, it gave a median 0.8 of the measured value, and 0.65 to 1.1 for eight in ten. About a quarter of those were measured as diffusivities, which we multiplied by our own heat capacities. For 19 oxide and nitride films the median was 0.8 too, but that range was 0.5 to 1.6, and it predicted the changes between one laboratory's films no better than assuming none. In–Zn and In–Ga–Zn oxides read 0.45 to 0.75, and no oxide of Hf or Zr could be checked. Other temperatures are nearly unchecked, and the cold values can be much lower still, as Si₃N₄'s was at 100 K.", "at_300_k_w_per_m_k": 0.608, "along_x_y_and_z_at_300_k_w_per_m_k": [0.629, 0.607, 0.589], "by_temperature_w_per_m_k": {"100 K": 0.315, "150 K": 0.424, "200 K": 0.504, "250 K": 0.564, "300 K": 0.608, "400 K": 0.667, "500 K": 0.701, "600 K": 0.722}}, "dielectric_response": {"method": "Perturbation theory in r²SCAN+rVV10 by our DFT code, on a shifted 2×2×2 mesh, with the ions' part from the harmonic modes at Γ. One soft mode can dominate that part in a cell.", "known_error": "These weren't themselves checked against measurements. In 356 oxide cells both constants were a median 2% above those of a method in VASP, whose static constant erred by about 25% against measured oxides. That one was 1.6 to 1.8 times too high for five of nine films with much La or Zr, and only 0.4 to 0.6 of the four highest measured constants, those of Nb₂O₅, SrTa₂O₆, LaLuO₃ and a bismuth borate.", "electronic_dielectric_constant": 4.47, "static_dielectric_constant": 23.6, "mean_born_charges_e": {"Bi": 4.48, "Nb": 6.12, "O": -2.49, "Ta": 5.89}}, "run_times": ["r²SCAN+rVV10 relaxation, perturbation theory with a field and Allen–Feldman sums in our DFT code (97 atoms): 721 s on 16 vCPUs (AMD EPYC)."]}